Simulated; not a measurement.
{"formula": "FeVAsO6", "space_group": "P4_2nm", "property": "relaxed structure and formation energy", "method": {"name": "r²SCAN+U (U = 2.5 eV on Fe and 1 eV on V)", "program": "dft", "known_error": "On oxides and halides with a U in our tests, it missed measured formation enthalpies by 0.03 eV per atom and volumes by 1% on average. Its competing phases and elements may have used any of our builds. Put on one zero, their energies agreed within 0.13 meV per atom in nine of ten, but about one magnetic run in fifty ended in another state."}, "notes": ["A learned potential took the relaxation's first steps, and DFT finished it. No distortion of lower symmetry was looked for, except any that an order of spins or orbitals brings, so the crystal may be unstable against one.", "The hull is built from a list of measured and predicted phases of these elements, in the same method. Most of those were relaxed by a learned potential and then loosely by DFT, which in a few left the potential's cell as it was.", "The energies of the metals with a U, and of O₂, F₂ and Cl₂, each have a shift that is fitted to measured formation enthalpies.", "A label such as O1 counts that element's sites, in the structure's order.", "The formation energy is relative to Fe's fitted energy, V's fitted energy, black As (not its usual form) and O₂'s fitted energy.", "Our list of phases has no other structure of this formula, so none was compared.", "Its gap is called direct or indirect in the zone of the magnetic cell, which is twice as large as the crystal's primitive cell and folds its bands.", "In our tests on oxides, the gap in r²SCAN with a U missed measured ones by 0.5 eV on average, and was about as often too wide as too narrow.", "r²SCAN+U can choose the wrong magnetic order, or give one to a crystal that really has none."], "caution": "Some of these results are doubtful; see the notes after them.", "values": {"formation_energy_eV_per_atom": -1.849, "energy_above_hull_meV_per_atom": 4, "band_gap_eV": 1.62, "gap_is_direct": true, "least_direct_gap_eV": 1.62, "density_g_per_cm3": 5.26, "volume_Å3_per_atom": 9.75, "magnetic_order": "antiferromagnetic", "kind_of_order_is_decided_in_this_method": true, "net_moment_μB_per_formula_unit": 0.0, "dimensions_of_bonding": 3, "is_polar": true, "nearest_neighbours_Å": {"As–O": 1.83, "V–O": 1.91, "Fe–O": 1.97}, "neighbours": {"Fe": "6 O (2 at 1.97, 2 at 1.99 and 2 at 2.04 Å) [FeO₆ octahedron, angles 76 to 100°]", "V": "6 O (2 at 1.91, 2 at 1.92 and 2 at 1.96 Å) [VO₆ octahedron, angles 76 to 100°]", "As": "6 O (2 at 1.83 and 4 at 1.84 Å) [AsO₆ octahedron, angles 79 to 98°]", "O1": "1 As at 1.84 Å, 1 V at 1.91 Å and 1 Fe at 1.99 Å", "O2": "1 As at 1.84 Å, 1 V at 1.92 Å and 1 Fe at 2.04 Å", "O3": "1 As at 1.83 Å, 1 V at 1.96 Å and 1 Fe at 1.97 Å"}, "shortest_distances_of_other_pairs_Å": {"Fe–V": 2.9}, "lowest_mixture_of_other_formulas": [{"formula": "Fe2V4O13", "space_group": "P2_1/c", "share_of_atoms": 0.317, "formation_energy_eV_per_atom": -2.169, "structure_is_from": "the Materials Project"}, {"formula": "Fe7(AsO4)6", "space_group": "P-1", "share_of_atoms": 0.308, "formation_energy_eV_per_atom": -1.559, "structure_is_from": "the Materials Project"}, {"formula": "V2O2(AsO4)", "space_group": "P2_12_12_1", "share_of_atoms": 0.2, "formation_energy_eV_per_atom": -2.12, "structure_is_from": "the Materials Project"}, {"formula": "FeAs2O6", "space_group": "P-31m", "share_of_atoms": 0.175, "formation_energy_eV_per_atom": -1.496, "structure_is_by_analogy": true}], "energy_above_that_mixture_meV_per_atom": 4}, "structure": {"cell": {"a": 4.467, "c": 8.793}, "sites": [["Fe", "2a", 0, 0, 0], ["V", "2a", 0, 0, 0.3298], ["As", "2a", 0, 0, 0.6626], ["O", "4c", 0.1858, 0.1858, 0.5016], ["O", "4c", 0.1973, 0.1973, 0.817], ["O", "4c", 0.2103, 0.2103, 0.1657]], "relaxed_in": "r²SCAN+U (U = 2.5 eV on Fe and 1 eV on V)", "before_relaxation": {"source": "a guess, made by putting other elements into another crystal's structure, and relaxing or resizing it with learned potentials", "space_group": "P4_2nm", "cell": {"a": 4.449, "c": 8.781}, "sites": [["Fe", "2a", 0, 0, 0], ["V", "2a", 0, 0, 0.3294], ["As", "2a", 0, 0, 0.6627], ["O", "4c", 0.1874, 0.1874, 0.5005], ["O", "4c", 0.1966, 0.1966, 0.818], ["O", "4c", 0.2089, 0.2089, 0.1641]]}}, "notes_on_the_results": {"notes": ["Through its 6 O, Fe shares edges with 1 V and 1 As, and corners with 4 V and 4 As. Through its 6 O, V shares edges with 1 Fe and 1 As, and corners with 4 Fe and 4 As. Through its 6 O, As shares edges with 1 Fe and 1 V, and corners with 4 Fe and 4 V.", "The relaxed crystal is itself among the listed phases, one built by analogy with a form of FeVSbO₆.", "Occupations of the d shells' natural orbitals, out of 1 for each spin, with U = 2.5 eV on Fe and 1 eV on V: Fe, majority 1.00, 0.99 × 4 and minority 0.25 × 2, 0.10, 0.09, 0.07; V, majority 0.95, 0.34, 0.30, 0.25, 0.24 and minority 0.29 × 2, 0.18, 0.17, 0.09.", "The electrons with a U may settle in several states, and this is the lowest that a search found in this cell."]}, "run_times": {"relaxation_and_ground_state": ["The learned potential PET-OMat, first guess at the structure, which DFT may not use (18 atoms): 9 s on 4 vCPUs (AMD EPYC).", "r²SCAN+U single point, 16 runs: from 10 s (18 atoms, 75 k-points, light settings) to 43 s (18 atoms, 216 k-points, spin-polarised) on 4 vCPUs (AMD EPYC), summing to 6.2 min.", "r²SCAN+U single point, 9 runs (spin-polarised): from 12 s (36 atoms, 32 k-points, light settings) to 37 s (36 atoms, 144 k-points) on 16 vCPUs (AMD EPYC), summing to 2.7 min.", "r²SCAN+U search for the lowest filling of the orbitals, 3 runs (spin-polarised, light settings): from 35 s (36 atoms, 9 k-points) to 5.6 min (18 atoms, 18 k-points) on 4 vCPUs (AMD EPYC), summing to 7.2 min.", "r²SCAN+U relaxation, 6 runs (spin-polarised): from 14 s (18 atoms, 75 k-points, 6 steps) to 47 s (36 atoms, 36 k-points, 7 steps) on 16 vCPUs (AMD EPYC), summing to 2.3 min.", "r²SCAN+U single point with band energies, 3 runs (36 atoms, 144 k-points, spin-polarised): from 37 s (bands at 7 k-points) to 57 s (bands at 40 k-points) on 16 vCPUs (AMD EPYC), summing to 2.3 min.", "Together these used 2.8 vCPU-hours."]}}